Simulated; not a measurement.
{"formula": "Fe3Co4", "space_group": "R-3m", "property": "magnetic moments under pressure", "method": {"name": "r²SCAN, from cells of slightly less and more volume with the shape and atoms relaxed, at 0 K", "program": "dft", "known_error": "In our tests of r²SCAN on three strongly magnetic metals, the net moment's fall with pressure was within 12% of the measured one in two of them, but three times too small in YFe₂, and in 29 crystals whose d ln m/d ln V was 1 or more, another meta-GGA found no magnetic order in half, and typically differed by a factor of two in the rest."}, "notes": ["The remaining notes are on the crystal's structure and ground state.", "r²SCAN puts the magnetic metals Cr, Fe and Co too low in energy beside many of their compounds, so one that has been made can seem unstable, most of all where that element is among its competing phases.", "r²SCAN can give a metal moments that are too large, or that the real one lacks, and can choose the wrong order."], "caution": "The crystal's structure or ground state is in some doubt; see the notes after the results.", "values": {"log_moment_slope_with_log_volume": 0.43, "hydrostatic_bulk_modulus_GPa": 197}, "structure": {"cell": {"a": 4, "c": 17.171}, "sites": [["Fe", "3a", 0, 0, 0], ["Fe", "6c", 0, 0, 0.428], ["Co", "6c", 0, 0, 0.1418], ["Co", "6c", 0, 0, 0.2858]], "relaxed_in": "r²SCAN", "starting_structure": "a calculated one from the Alexandria database"}, "ground_state": {"method": "r²SCAN", "program": "dft", "energy_above_hull_meV_per_atom": 21, "magnetic_order": "ferromagnetic"}, "notes_on_the_results": {"notes": ["With 2% less and more volume (steps of 0.02 in ln V), and the shape and atoms relaxed, in the same magnetic order, the pressure changes by +4.16 and −3.72 GPa, which is a bulk modulus of 197 GPa. Each 1% of volume changes a by 0.33% and c by 0.34%.", "The integral of the spin density's size, which is 2.56 μB per atom, changes by −0.83% when squeezed and by +0.88% when stretched, so d ln m/d ln V is 0.43. The net moment changes by −0.104 and +0.117 μB per formula unit.", "The remaining notes are on the crystal's structure and ground state.", "Another structure of this formula, one from Alexandria in space group I4/mmm, lies 21 meV per atom below the crystal."]}, "run_times": {"this_property": ["r²SCAN relaxation in a fixed cell, 5 runs (7 atoms, 1,323 k-points, spin-polarised): from 7 s (1 step) to 29 s (3 steps) on 16 vCPUs, summing to 93 s."]}}